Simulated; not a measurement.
{"formula": "FeSe2", "space_group": "Pa-3", "property": "point defect", "of": {"defect": "Br on Se's site"}, "method": {"name": "r²SCAN supercell at one k-point, searched from several starting structures in PBEsol, corrected for its size, and set against HSE06's band edges", "program": "VASP 6.6.1, with our DFT code for the band edges and the permittivity, and pydefect 0.10.1 for the correction"}, "notes": ["Charges from +1 to −1 were calculated, in a supercell of 48 atoms whose images lie 10.0 Å apart. There, at one mean-value k-point, away from Γ, VASP relaxed eleven defect structures with PBEsol, and then, with r²SCAN, the best at each charge that the defect held. A relaxation stops, often at its first step in the second functional, once it is predicted to gain under 4 meV more in the first or 8 meV in the second, and that gain is counted. One that runs out of steps may have up to 50 meV left. The size correction (after Kumagai and Oba) uses a static permittivity of 21, from our DFT code's perturbation theory with r²SCAN. That functional gives this crystal a direct gap of only 0.47 eV, so the permittivity is a rough one, from a coarse k-mesh that avoids the points of high symmetry.", "The remaining notes are on the crystal's structure and ground state.", "A real form can lie above another if it is made at high pressure or temperature. DFT can also misrank two forms, as r²SCAN puts rutile above anatase, and hcp Co above bcc."], "caution": "Some of these results are doubtful; see the notes after them.", "structure": {"cell": {"a": 5.771}, "sites": [["Fe", "4a", 0, 0, 0], ["Se", "8c", 0.3775, 0.3775, 0.3775]], "relaxed_in": "r²SCAN", "starting_structure": "a calculated one from the Materials Project"}, "values": {"host_band_gap_eV": 1.58, "stable_charges": [1, 0], "transition_levels": [{"charges": "+1/0", "above_valence_band_eV": 1.48, "below_conduction_band_eV": 0.1}], "formation_energy_with_fermi_level_at_valence_band_top_eV": {"+1": 0.72, "0": 2.2, "-1": 4.38}, "formation_energy_with_fermi_level_in_mid_gap_eV": 1.51, "growth_for_these_energies": {"favours_the_defect": "most", "chemical_potentials_from_elements_at_0_K_eV": {"Br": -1.08, "Se": 0.0}, "in_equilibrium_with": ["the phases into which the crystal would decompose, in its place", "Br₂ gas at 1000 K and 1 bar", "elemental Se"]}, "unpaired_electrons": {"+1": 0, "0": 1}}, "ground_state": {"method": "r²SCAN", "program": "our DFT code", "energy_above_hull_meV_per_atom": 52, "magnetic_order": "none"}, "notes_on_the_results": {"notes": ["Aligned by the mean electrostatic potential, HSE06's valence-band top lies 0.89 eV below r²SCAN's, and its conduction-band bottom 0.22 eV above r²SCAN's, whose gap is 0.47 eV with the supercell's settings. Unless it is said below, a deep level stays put while those edges move, so its depth changes by that edge's shift.", "At a charge of +1, it has 3 Fe at 2.42 Å and 1 Se at 2.64 Å, where Se had 3 Fe at 2.40 Å and 1 Se at 2.45 Å. At a charge of 0, with one unpaired electron and 67% of the atoms' spin on one Se and three Fe, it has 3 Fe at 2.43 Å and 1 Se at 2.79 Å, where Se had 3 Fe at 2.40 Å and 1 Se at 2.45 Å.", "These energies put the crystal 52 meV per atom above its competing phases of other formulas, so it is taken as level with them, which narrows the chemical potentials' range or fixes them.", "This method has missed carriers that trap themselves on low-spin Co in its oxides, so it may miss one on Fe here, and a level near a band edge may in truth be deeper. At a charge of −1 the extra electrons spread widely from each of the search's usual starting structures that settled in PBEsol, whose conduction band lies too low. So four distorted starting structures were relaxed again at a k-point where that band lies 0.35 eV higher. None gave a settled structure with those electrons localised in the gap. A DX centre isn't ruled out.", "Br₂ is taken as no richer than at 1000 K and 1 bar, and all else is at 0 K. No growth is in equilibrium with so unstable a crystal. Its own atoms' chemical potentials are on average 0.05 eV higher than those that are used, and one element's may be many times that, which would shift the formation energies, but not the levels.", "At a charge of −1, where it isn't stable, the last carriers may be the band's own, which only so small a cell holds near the defect. Only the nearest neighbours are listed, so longer bonds may be left out. HSE06 may make the gap of a non-magnetic compound of Fe far too wide, as it does pyrite's by over 1 eV, so levels may lie nearer one edge or both than is given. The edges' error also passes into the formation energies of charged states, and of those with a shallow or localised carrier.", "The remaining notes are on the crystal's structure and ground state.", "Another structure of this formula, a measured one (COD 9017436) in space group Pnnm, lies 31 meV per atom below the crystal.", "In r²SCAN, a gap as narrow as this crystal's is often half the real one, or less."], "on_the_method": {"known_error": "Twenty donors' levels were 0.15 eV from measured ones on average, but the seven deeper than 0.1 eV were 0.4 off and the worst 1.4; formation energies were 0.5 eV off for Schottky and Frenkel pairs, nearly all in halides, and a like calculation of neutral oxygen vacancies was 0.8 eV off."}}, "run_times": {"this_property": ["Our DFT code, r²SCAN single point (12 atoms, 54 k-points): 8 s on 4 vCPUs (Intel Xeon).", "Our DFT code, HSE06 single point with band energies (12 atoms, 5×5×5 k-mesh, bands at 1 k-point): 2.2 min on 16 vCPUs (Intel Xeon).", "Our DFT code, r²SCAN single point with band energies (12 atoms, 5×5×5 k-mesh, bands at 4 k-points): 4 s on 4 vCPUs (AMD EPYC).", "Our DFT code, r²SCAN DFPT permittivity and Born charges with their ground state (12 atoms, 54 k-points): 4.0 min on 4 vCPUs (AMD EPYC).", "Our DFT code, r²SCAN DFPT Γ-point phonons with their ground state (12 atoms, 54 k-points): 12 min on 16 vCPUs (Intel Xeon).", "pydefect, finite-size charge corrections, 12 runs: 2 to 3 s each on 4 vCPUs (AMD EPYC), summing to 27 s.", "Its runs, timed or not, include those on the perfect crystal, and any on an element, but not those behind its hull of competing phases."]}}